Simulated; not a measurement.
{"film": "amorphous TiO₂", "guest": "Ti", "method": "Plane-wave PAW DFT in our DFT code, at Γ, in fixed periodic cells with one added atom of the guest. Many starts were proposed by a learned potential, and r²SCAN found every structure here, with a cutoff of 330 eV, coarse grids and a held total spin. Energies are single points at those structures, with a free spin and the program's search for lower electronic states, in r²SCAN, r²SCAN+rVV10 and PBEsol at 570 eV, and in HSE06 and DD-PBE0 at 510 eV. (The cutoffs are smooth, and the program's warnings quote their upper ends, 10% higher.) Another method may prefer another site, spin or path than r²SCAN's. DD-PBE0 is PBE0 with 1/ε∞ of exact exchange, here 0.18. A full shell with a wide gap was tested for a magnetic state only in r²SCAN. There is no spin–orbit coupling, and no thermal or zero-point term. A cell's highest filled and lowest empty Kohn–Sham levels are given where they lie at the guest, shifted for its images, which can put them outside the gap.", "cells": "The film is modelled by 6 periodic cells, with no surface, which were chosen from 8 for a low energy and a wide gap. First the learned potential PET-MAD-S 1.6 quenched them from the melt at a median rate of about 50 K/ps, with springs to keep hot anions from pairing. r²SCAN, in an earlier build of our DFT code, then aged each by keeping whichever of over 100 local disturbances lowered it, and r²SCAN+rVV10 relaxed it to zero stress. This record uses 3 of them.", "check_against_measurements": "We found no measured energy of solution or charge level to check these against. Ten ions' bonds in silica, two silicate glasses and As₂Se₃ were a mean of 3.7% from those in X-ray absorption, and mostly too long, which missed our mark of 3%. The measured ions have compensating charges nearby, which these lack, and six are in a glass of another composition.", "known_errors": "Cells scatter by a median 0.14 eV, and in 10 trials another seed's first search moved the stablest energy by a mean of 0.15 eV (each about 6% of a typical one), and at worst by 0.65 eV. In cells four times as large, 9 energies at charge +1 moved by a mean of 0.02 eV (about 1%), 16 at +2 by 0.10 eV (2%), and 10 at higher charges by 0.25 eV (5%), and at worst by 0.53 eV. About a tenth of charged sites have a potential that is centred away from the guest, and can be further off. VASP's r²SCAN, at the same structures, differed from 21 energies of solution by a mean of 0.04 eV (1.5%). A search twice as hard found a site over 0.1 eV lower for 16 of 81 charges, and ended that much higher for 3. Real films have rarer and deeper sites, and other defects, than a few small cells do, and their density may differ.", "film_alone": {"atoms_in_a_cell": {"O": 72, "Ti": 36}, "density_g_per_cm3": 3.83, "r²SCAN_permittivity_at_Γ_as_a_median_of_three_cells": {"static": 33.0, "optical": 5.44}, "gap_at_Γ_eV": {"r²SCAN": 3.01, "r²SCAN+rVV10": 3.01, "PBEsol": 2.63, "HSE06": 4.2, "DD-PBE0": 4.3}}, "definitions": "An energy of solution is that of moving one atom from its own crystal (hcp Ti, relaxed in each semilocal method on a dense mesh), or from the vacuum, to the lowest site found in a cell. Any electrons go to or from the middle of that method's gap. A real contact sets another Fermi level, and each eV higher adds the charge × 1 eV, so a negative energy needn't mean that the metal dissolves. A charge is the whole cell's, and needn't be the guest's oxidation state. Its images are corrected by Kumagai and Oba's scheme. Charges from 0 to +4 were tried. A learned potential relaxed over 100 starts in a cell, in its voids and its bonds, and at each charge r²SCAN relaxed the lowest few and some others. In cell 1 r²SCAN also started from low sites found there for Ru, Cr and Mn. In cell 2 r²SCAN also started from low sites found there for Mn, Pt and W. In cell 3 r²SCAN also started from low sites found there for Mo, Ge and Pt. The guest replaces no atom, so a slow reaction with the film could end lower. A charge has values only if r²SCAN leaves no loose electron, hole or spin in the film in at least half of the cells, though the film's own bonds may take up or give a pair of electrons. A level under 0 or over the gap lies in a band. Two of the film's atoms count as bonded up to 0.33 Å over their covalent radii's sum, unless both are Si, Ge, B or P and they share two or more N, O or C neighbours. A bond is listed as broken or made only if their distance also changes by over 0.5 Å, and a metal's contacts with metals, Si or Ge aren't listed.", "stablest_charge_at_mid-gap": {"r²SCAN": "+4", "r²SCAN+rVV10": "+4", "PBEsol": "+4", "HSE06": "+4", "DD-PBE0": "+4"}, "its_mean_energy_of_solution_eV": {"from_its_crystal": {"r²SCAN": -8.04, "r²SCAN+rVV10": -8.18, "PBEsol": -7.39}, "from_the_free_atom": {"r²SCAN": -12.69, "r²SCAN+rVV10": -13.05, "PBEsol": -13.21, "HSE06": -12.56, "DD-PBE0": -12.53}}, "references'_moments_μB": {"the_free_atom": {"r²SCAN": 4.0, "r²SCAN+rVV10": 4.0, "PBEsol": 4.0, "HSE06": 2.0, "DD-PBE0": 2.0}}, "methods_agree_on": {"the_sign_from_its_crystal": true, "the_sign_from_the_free_atom": true}, "by_charge": {"+4": {"mean_from_its_crystal_eV": {"r²SCAN": -8.04, "r²SCAN+rVV10": -8.18, "PBEsol": -7.39}, "mean_from_the_free_atom_eV": {"r²SCAN": -12.69, "r²SCAN+rVV10": -13.05, "PBEsol": -13.21, "HSE06": -12.56, "DD-PBE0": -12.53}, "r²SCAN_lowest_sites": {"cell 1": {"from_its_crystal_eV": -7.99, "charge_correction_in_that_eV": 0.38, "film's_bonds_changed": {"broken": {"Ti–O": 6}, "made": {"Ti–O": 5}}, "neighbours_Å": "O 1.82, O 1.85, O 1.90, O 1.94, O 2.04", "guest's_Bader_charge_e": 2.35, "cell's_moment_μB": 0, "atoms_within_3.6_Å_of_the_guest_xyz": "O -1.51 -0.09 -1.01; O 1.56 -0.55 -0.83; O 0.17 0.10 1.89; O 0.28 1.91 0.16; O -0.38 -2.00 0.18; Ti 0.53 2.34 1.92; Ti -1.73 -2.26 -1.32; Ti 1.10 -2.94 -0.61; O -2.75 -0.30 1.77; O 1.13 1.31 -2.82; O -0.02 -2.52 -2.20; O 2.62 -0.92 1.98; Ti -1.48 0.09 3.09; Ti 2.33 0.01 -2.54; Ti 3.44 -0.74 0.27; Ti -2.39 0.52 -2.62"}, "cell 2": {"from_its_crystal_eV": -7.95, "charge_correction_in_that_eV": 0.68, "film's_bonds_changed": "none", "neighbours_Å": "O 1.86, O 1.90, O 1.96, O 2.00, O 2.02, O 2.22", "guest's_Bader_charge_e": 2.33, "cell's_moment_μB": 0, "atoms_within_3.6_Å_of_the_guest_xyz": "O 1.23 0.31 -1.37; O -0.96 -0.77 -1.44; O -0.18 0.53 1.88; O -0.71 1.85 -0.24; O 0.49 -1.93 0.31; O 2.06 -0.11 0.80; Ti 2.32 -1.62 -0.45; Ti 0.47 -0.68 -2.84; Ti -0.83 2.58 1.49; O -2.41 -1.06 1.63; Ti 1.62 0.27 2.65; Ti -1.15 2.28 -2.14; O -0.01 1.28 -3.24; O 1.79 -1.96 -2.29; O 2.81 2.07 -0.70"}, "cell 3": {"from_its_crystal_eV": -8.19, "charge_correction_in_that_eV": 0.7, "film's_bonds_changed": {"broken": {"Ti–O": 52}, "made": {"Ti–O": 53}}, "neighbours_Å": "O 1.76, O 1.89, O 1.90, O 1.98, O 2.05, O 2.70", "guest's_Bader_charge_e": 2.34, "cell's_moment_μB": 0, "atoms_within_3.6_Å_of_the_guest_xyz": "O 0.89 0.80 -1.28; O 1.53 -0.62 0.93; O -0.65 -1.62 -0.74; O 0.12 1.74 0.94; O -1.87 0.66 -0.52; O -0.48 -1.30 2.32; Ti 1.34 2.49 -0.34; Ti -2.48 -0.94 -1.55; Ti 1.21 -0.84 2.88; Ti -2.92 1.81 0.44; O 1.21 1.08 3.15; Ti 3.08 -1.64 0.60"}}}}, "charges_with_no_value": {"0": "In r²SCAN an electron lies in the film, away from the guest, in most or all of the cells.", "+1": "In r²SCAN an electron lies in the film, away from the guest, in most or all of the cells.", "+2": "In r²SCAN an electron lies in the film, away from the guest, in most or all of the cells.", "+3": "In r²SCAN an electron lies in the film, away from the guest, in most or all of the cells."}, "run_times": ["the guest's starting places, by geometry alone, 3 runs: 5 to 6 s each on 4 vCPUs (AMD EPYC 9755).", "relaxations with a learned potential, and not DFT, 30 runs (109 atoms): 3 to 26 s each on one shared H100.", "relaxations at each charge, in r²SCAN at the searches' cutoff, in our DFT code, 3 runs (109 atoms): 90 to 95 s each on one H100.", "relaxations at each charge, in r²SCAN at the searches' cutoff, in our DFT code, 5 runs (109 atoms): 2 to 219 s each on 4 vCPUs (AMD EPYC 9755).", "single points in r²SCAN, then r²SCAN+rVV10, then PBEsol, with the search for lower states, in our DFT code, 6 runs (108 to 109 atoms): 77 to 170 s each on 8 vCPUs (AMD EPYC, AMD EPYC 9755).", "single points in HSE06, then DD-PBE0, with the search for lower states, in our DFT code, 3 runs (108 atoms): 14 to 15 s each on one H200.", "relaxations of the film with the guest taken out, in r²SCAN at the searches' cutoff, in our DFT code, 4 runs (108 atoms): 55 to 175 s each on 4 vCPUs (AMD EPYC 9755).", "single points in r²SCAN, with the search for lower states, in our DFT code, 3 runs (108 atoms): 67 to 99 s each on 8 vCPUs (AMD EPYC 9755).", "single points in HSE06, then DD-PBE0, with the search for lower states, in our DFT code, 3 runs (109 atoms): 15 to 21 s each on one H100.", "the free atom in r²SCAN, in our DFT code (1 atoms): 245 s on 8 vCPUs (AMD EPYC).", "the free atom in r²SCAN+rVV10, in our DFT code (1 atoms): 95 s on 8 vCPUs (AMD EPYC).", "the free atom in PBEsol, in our DFT code (1 atoms): 60 s on 8 vCPUs (AMD EPYC).", "the free atom in HSE06, in our DFT code (1 atoms): 80 s on 8 vCPUs (AMD EPYC).", "the free atom in DD-PBE0, in our DFT code (1 atoms): 123 s on 8 vCPUs (AMD EPYC 9755).", "the guest's own crystal, relaxed in r²SCAN, in our DFT code (2 atoms): 14 s on 8 vCPUs (AMD EPYC).", "the guest's own crystal, relaxed in r²SCAN+rVV10, in our DFT code (2 atoms): 18 s on 8 vCPUs (AMD EPYC).", "the guest's own crystal, relaxed in PBEsol, in our DFT code (2 atoms): 10 s on 8 vCPUs (AMD EPYC)."]}